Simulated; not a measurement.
{"formula": "Sr7Zr(BO3)6", "space_group": "R-3", "property": "dielectric response", "method": {"name": "r²SCAN perturbation theory, at 0 K", "program": "dft", "known_error": "In our tests against measurements, in r²SCAN, electronic permittivities under 5, in transition metals' compounds, were typically 10% off (4 crystals), and static ones under 20 were 4% off (85, mostly measured at room temperature)."}, "notes": ["The indices and the reflectance, at normal incidence, hold well below the gap and above the vibrations, and the polarisability is by Clausius and Mossotti's relation. A single permittivity is a mean over directions, and the single index and the reflectance follow from the mean electronic permittivity. The principal indices are listed lowest first, and the birefringence is their spread.", "Tensors have x along a and y in the plane of a and b, and a Born tensor is that of the atom at its site's listed position, with a row for each direction of the field. An element's sites are numbered in the structure's order.", "The listed frequencies are harmonic, at Γ and transverse, with each degenerate set given once. Stability away from Γ wasn't calculated.", "The remaining notes are on the crystal's structure and ground state.", "The gap in r²SCAN is typically 20 to 30% too narrow, by our tests."], "structure": {"cell": {"a": 12.511, "c": 9.448}, "sites": [["Sr", "3a", 0, 0, 0], ["Sr", "18f", 0.0415, 0.4618, 0.3177], ["Zr", "3b", 0, 0, 0.5], ["B", "18f", 0.055, 0.1997, 0.2426], ["O", "18f", 0.0093, 0.7441, 0.7973], ["O", "18f", 0.0423, 0.1575, 0.3837], ["O", "18f", 0.0501, 0.8678, 0.1564]], "relaxed_in": "r²SCAN", "starting_structure": "a calculated one from the Materials Cloud three-dimensional crystals database, as copied in the data set Massive Atomic Diversity"}, "values": {"static_permittivity": 10.8, "electronic_permittivity": 3.0, "ionic_permittivity": 7.83, "refractive_index": 1.73, "principal_refractive_indices": [1.722, 1.722, 1.749], "birefringence": 0.026, "reflectance_below_the_gap": 0.072, "electronic_polarisability_Å3_per_formula_unit": 40.7, "static_permittivity_tensor": [[11.0, 0, 0], [0, 11.0, 0], [0, 0, 10.5]], "electronic_permittivity_tensor": [[2.97, 0, 0], [0, 2.97, 0], [0, 0, 3.06]], "born_charges_e": [{"site": "Sr1", "mean": 2.48, "tensor": [[2.33, -0.07, 0], [0.07, 2.33, 0], [0, 0, 2.77]]}, {"site": "Sr2", "mean": 2.48, "tensor": [[2.49, 0.21, 0.06], [0.17, 2.54, 0.05], [0.12, -0.05, 2.41]]}, {"site": "Zr", "mean": 5.08, "tensor": [[5.12, 0.03, 0], [-0.03, 5.12, 0], [0, 0, 5.0]]}, {"site": "B", "mean": 2.08, "tensor": [[2.43, -0.74, -0.13], [-0.76, 1.19, -0.93], [-0.21, -0.65, 2.63]]}, {"site": "O1", "mean": -1.89, "tensor": [[-2.21, 0.41, -0.29], [0.55, -1.78, 0.31], [-0.34, 0.24, -1.68]]}, {"site": "O2", "mean": -2.09, "tensor": [[-1.51, 0.29, -0.23], [0.29, -2.11, 0.97], [-0.29, 1.09, -2.65]]}, {"site": "O3", "mean": -1.85, "tensor": [[-1.71, -0.14, -0.04], [-0.23, -1.81, -0.35], [-0.19, -0.34, -2.01]]}], "infrared_active_frequencies_cm-1": [68, 90, 100, 102, 131, 141, 148, 155, 171, 193, 196, 212, 223, 231, 243, 252, 292, 305, 336, 347, 576, 579, 611, 627, 743, 749, 926, 936, 1150, 1185, 1337, 1367], "permittivity_that_each_adds": [0.0, 0.3, 0.31, 0.52, 1.28, 0.15, 0.02, 0.46, 1.26, 0.07, 0.72, 0.02, 0.47, 0.13, 0.01, 0.54, 0.03, 0.06, 0.47, 0.43, 0.0, 0.02, 0.0, 0.02, 0.07, 0.0, 0.04, 0.01, 0.2, 0.06, 0.14, 0.0], "other_optical_frequencies_cm-1": [56, 100, 104, 119, 138, 147, 148, 156, 168, 195, 228, 232, 248, 262, 283, 322, 334, 370, 575, 577, 619, 628, 760, 766, 939, 967, 1154, 1266, 1348, 1357], "highest_polar_longitudinal_frequency_cm-1": 1393}, "ground_state": {"method": "r²SCAN", "program": "dft", "energy_above_hull_meV_per_atom": 0, "magnetic_order": "none"}, "notes_on_the_results": {"notes": ["Of the 7.83 that the ions add to the mean permittivity, 1.28 comes from the vibration at 131 cm⁻¹ (kinetic energy 39% Sr, 37% O and 22% Zr), 1.26 from that at 171 cm⁻¹ (66% O and 26% Sr) and 0.72 from that at 196 cm⁻¹ (60% O and 31% Sr). The lowest vibration that adds 0.1 or more is at 90 cm⁻¹ (87% Sr), and adds 0.30. The polar vibrations' mean frequency, weighted by what each adds and taken over inverse squares, is 158 cm⁻¹.", "The lowest optical vibration's kinetic energy is 63% Sr and 36% O, and the highest one's 73% B and 27% O.", "The structure's symmetry forbids piezoelectricity."]}, "run_times": {"this_property": ["r²SCAN DFPT Γ-point phonons, permittivity and Born charges with their ground state (32 atoms, 3×3×3 k-mesh, further k-points of its own for the field's response): 60 s on 16 vCPUs (AMD EPYC)."]}}